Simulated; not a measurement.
{"formula": "K3NdAs2S8", "space_group": "C2/c", "property": "lattice thermal conductivity", "of": {"temperature_K": 300}, "method": {"name": "the phonons' Boltzmann equation with three-phonon, four-phonon and isotope scattering, and wave-like tunnelling between branches, on forces from r²SCAN+rVV10", "program": "Our DFT code, phono3py 4.13 and FourPhonon 1.3, with our own scripts for the force constants", "known_error": "In our tests near 300 K, some in PBEsol, crystals that were too anharmonic for this method or had imaginary modes came out at 0.3 to 4 times the measured value."}, "notes": ["An element's sites are numbered in the order in which the structure lists them.", "Wavevectors q are in the reciprocal axes of the conventional cell. After ≡ comes the shortest equivalent one.", "Our tests of these vibrations against measurement had no crystal with a partly filled 4f shell in the core.", "The remaining notes are on the crystal's structure and ground state.", "Nd is calculated as trivalent, with its 4f electrons held in the core, so their moment and levels are left out. Its PAW file is pslibrary's, regenerated with an added f projector that was set by agreement with VASP.", "The gap in r²SCAN+rVV10 is typically 20 to 30% too narrow, by our tests."], "caution": "Some of these results are doubtful; see the notes after them.", "values": {"conductivity_W_per_m_K": null}, "structure": {"cell": {"a": 10.399, "b": 18.656, "c": 8.76, "beta": 116.27}, "sites": [["K", "4a", 0, 0, 0], ["K", "4e", 0, 0.2364, 0.25], ["K", "4e", 0, 0.4965, 0.25], ["Nd", "4e", 0, 0.7433, 0.25], ["As", "8f", 0.2189, 0.379, 0.1067], ["S", "8f", 0.0109, 0.3587, 0.5123], ["S", "8f", 0.1854, 0.1749, 0.6475], ["S", "8f", 0.2006, 0.1701, 0.0607], ["S", "8f", 0.2451, 0.0084, 0.8708]], "relaxed_in": "r²SCAN+rVV10", "starting_structure": "a measured one from the Crystallography Open Database"}, "ground_state": {"method": "r²SCAN+rVV10", "program": "our DFT code", "energy_above_hull_meV_per_atom": 0, "magnetic_order_without_4f_moments": "none"}, "notes_on_the_results": {"notes": ["The conductivity isn't settled, since at 300 K the calculated widths of its phonons are on average 12.8% of their frequencies, and we trust this perturbation theory only up to 8%. Without four-phonon scattering, whose calculated rates are unsure once they are so high, the mean width would be 7.5%. The fitted force constants give no imaginary phonon.", "The solution itself came to 0.35 W/(m K), as a mean over directions. That and the figures below may be far off, and count as no values. In our tests, crystals that were too anharmonic mostly came out at 0.4 to 0.9 times their measured conductivities, but CuI at 4 times. The force constants were fitted to the forces in 70 randomly displaced supercells, with Born charges found by perturbation theory in our DFT code with r²SCAN.", "By direction, the solution came to 0.38 W/(m K) along a, 0.30 along b and 0.29 along c, and its principal values are 0.27, 0.30 and 0.48. The lowest lies 17° from c.", "The heat capacity is 1.39 MJ/(m³ K). In displacements as large as classical thermal motion's, the cubic forces are 19% of the harmonic ones. The strongest bonds set that figure, which says little of a loosely held atom. Over all the modes, most of which carry little heat, the phonons' widths are on average 12.8% of their frequencies, and would be 7.5% without four-phonon scattering. Four-phonon collisions make 30% of the scattering of those that carry the heat.", "Half of the heat is carried by phonons below 61 cm⁻¹, and nine tenths below 406, in a spectrum that reaches 468 and whose widest gap runs from 267 to 380. Half is carried by free paths of over 0.88 nm, in modes that hold 3.4% of the heat capacity. Half is carried by phonons that are faster than 1.1 km/s, and half by those that live longer than 0.92 ps. These medians follow whichever modes still carry the heat, so more scattering can raise them.", "By frequency, in steps of 50 cm⁻¹ from zero, the shares of the heat are 45, 19, 14, 5, 5, 2, 0, 0 and 6%, with 5% above 450. By branch, counted from the lowest at each wavevector, the first 6 carry 12, 13, 6, 8, 1 and 2%, and the other 78 together 58%.", "These are the 8 modes with the largest shares of the heat on this mesh of 210 wavevectors, each with its number of equivalent wavevectors, its frequency, speed and lifetime, and their joint share: branch 1 at q = (1/5, 0, −1/7), ×2, 12 cm⁻¹, 1.7 km/s, 12 ps, 2.9%; branch 2 at q = (1/5, 1/3, −1/7), ×4, 16 cm⁻¹, 1.6 km/s, 6.0 ps, 2.3%; branch 1 at q = (0, 1/3, 1/7), ×4, 15 cm⁻¹, 1.7 km/s, 5.9 ps, 2.3%; branch 4 at q = (1/5, 0, 0), ×2, 29 cm⁻¹, 4.0 km/s, 1.6 ps, 2.2%; branch 2 at q = (0, 0, 1/7), ×2, 12 cm⁻¹, 2.0 km/s, 6.3 ps, 2.1%; branch 2 at q = (1/5, 0, 0), ×2, 16 cm⁻¹, 2.2 km/s, 4.5 ps, 1.9%; branch 4 at q = (1/5, 1/3, −1/7), ×4, 27 cm⁻¹, 2.3 km/s, 2.3 ps, 1.7%; branch 2 at q = (1/5, 1/3, 0), ×4, 19 cm⁻¹, 2.0 km/s, 3.1 ps, 1.7%. The modes nearest Γ also stand for the longer waves that the mesh misses, so their shares, and those of the lowest frequencies, depend on the mesh. The four-phonon rates are sampled at random, so the lifetime and share of a mode that is scattered mostly that way can be far off.", "It would be 26% higher without four-phonon scattering, 1% higher with one isotope of each element, and the same by relaxation times, which treat every collision as resisting the flow. Tunnelling between modes gives 67% of it, or 0.24 W/(m K), which is left out of the shares of the heat above. Our own correction for the longest sound waves, which phono3py's mesh samples poorly, gives 3% of the conductivity. In grains of 100 nm, whose walls scatter every phonon, it is 0.35 W/(m K), or 100% as much. That includes 0.24 W/(m K) of tunnelling, which was calculated again with the walls' scattering added to the modes' widths. Of the heat in those grains, tunnelling aside, half is carried below 64 cm⁻¹ and nine tenths below 408, and the lowest three branches carry 29%. With tunnelling, the conductivity within such a grain is 0.38 W/(m K) along a, 0.29 along b and 0.29 along c. Tunnelling isn't calculated again for the mean values without four-phonon scattering and with one isotope of each element, but is held at 0.24 W/(m K).", "By the fitted force constants, the lowest optical mode at Γ is 23 cm⁻¹, moving the atoms mostly along b, with 99% of its kinetic energy on K (98% on K1); and the lowest mode of the waves that double the cell, at the zone-boundary point q = (1, 0, 0) ≡ (0, 1, 0), is 17 cm⁻¹, with 47% of its kinetic energy on S (22% on S2 and 15% on S3), 21% on Nd, 19% on As and 13% on K (13% on K2). Under 40 cm⁻¹ the fit can be off by tens of cm⁻¹, and can hide a weak instability. A mode can be low because its atoms are heavy, so these shares needn't show which atom is held most loosely.", "At 300 K its phonons are strongly damped. Heat then also shifts their frequencies, which is left out, and can change the value by a third or more. The 4f levels of Nd, which scatter phonons and hold heat in a real crystal, are left out.", "A separate calculation of its harmonic spectrum, by frozen waves, found no imaginary mode at its own wavevectors."]}, "run_times": {"this_property": ["Drawing of randomly displaced supercells: 2 s on 4 vCPUs (Intel Xeon).", "Our DFT code, r²SCAN+rVV10 single point, 74 runs: from 14 s (84 atoms, 4 k-points) to 2.4 min (140 atoms, 6 k-points) on 16 vCPUs, summing to 50 min.", "Our DFT code, r²SCAN DFPT permittivity and Born charges with their ground state (28 atoms, 3×3×3 k-mesh, 4×4×4 k-mesh for the field's response in a reduced basis): 10 min on 16 vCPUs (Intel Xeon).", "phono3py and FourPhonon, phonon Boltzmann transport with three-phonon scattering and randomly sampled four-phonon processes, after a fit of force constants to given forces (28 atoms, 210 three-phonon q-points): 9.8 min on 16 vCPUs (Intel Xeon).", "Together these used 19 vCPU-hours."]}}